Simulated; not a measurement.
{"formula": "BaPd2Zn", "space_group": "R-3m", "property": "orbital make-up of the electronic states", "method": {"name": "r²SCAN, with Löwdin's projections of the states", "program": "our DFT code", "known_error": "In our tests on 61 crystals, our DFT code and VASP agreed within 0.05 eV on a centre and 1 point on a share nine times in ten, but another choice of orbitals often changes a share by 10 to 60% of itself, and typically moves a centre by 0.1 eV, or by 0.3 for an early metal's d and 0.7 for a metal's p."}, "notes": ["Our DFT code projects the states on free atoms' orbitals, made orthogonal by Löwdin's method, and our own script averages over energy, so counts and shares are approximate.", "A shell's centre is the mean energy of the middle 80% of its filled states, over all its element's atoms, and its marks are the means around their 10% and 90% points. Its count includes its share of the bonds, so a formally empty shell has one too.", "In our tests against measurement (in arXiv:1505.05245 and arXiv:2007.11150), r²SCAN put the d states of Zn and Cd 1.6 to 3.2 eV too high.", "Energies are from the Fermi level, and states are counted down to −12 eV, or −17 for Ba 5p and Zn 3d. A shell may have gaps between its marks, so its centre is a mean and needn't be a level. Weight in a distant band can pull a mark far out, and the centre too.", "Densities of states are of both spins, and are converged to about 5%, except beside narrow peaks and in dips. Those at the Fermi level are averaged over about 0.1 eV, so beside a steep edge they take in its tail.", "The empty d shell of Ba is projected on for the shares, and not for the counts.", "The d shell of Ba is wide enough to take in part of the neighbours' states, so its weight at the Fermi level can be too high.", "These states are calculated without spin–orbit coupling, which would split Ba 5p."], "caution": "Some of these results are doubtful; see the notes after them.", "values": {"filled_shells": {"Ba 5p": {"electrons_per_atom": 6.0, "centre_eV": -13.73, "lower_mark_eV": -13.9, "upper_mark_eV": -13.6}, "Pd 4d": {"electrons_per_atom": 9.6, "centre_eV": -2.75, "lower_mark_eV": -4.1, "upper_mark_eV": -1.5}, "Zn 3d": {"electrons_per_atom": 10.0, "centre_eV": -7.14, "lower_mark_eV": -7.3, "upper_mark_eV": -6.9}}, "states_at_the_fermi_level_per_eV_per_atom": 0.37, "mean_states_per_eV_per_atom_in_ranges_from_the_fermi_level": {"−1.5 to 0 eV": 0.56, "−0.3 to 0 eV": 0.4, "0 to 0.3 eV": 0.34, "0 to 1.5 eV": 0.47}, "shares_at_the_fermi_level_percent": {"Ba 5d": 34, "Pd 4d": 19, "Zn 3d": 1, "the rest": 47}, "states_at_the_fermi_level_per_eV_per_atom_of_its_element": {"Ba 5d": 0.5, "Pd 4d": 0.14, "Zn 3d": 0.01}}, "structure": {"cell": {"a": 4.447, "c": 16.392}, "sites": [["Ba", "3a", 0, 0, 0], ["Pd", "6c", 0, 0, 0.1956], ["Zn", "3b", 0, 0, 0.5]], "relaxed_in": "r²SCAN", "starting_structure": "a calculated one from the Open Quantum Materials Database"}, "ground_state": {"method": "r²SCAN", "program": "our DFT code", "energy_above_hull_meV_per_atom": 38, "magnetic_order": "none"}, "notes_on_the_results": {"notes": ["Within 1.5 eV of the Fermi level the density of states, per eV and atom and averaged over about 0.1 eV, is highest (2.04) at the lower end of that range. Within 1.5 eV of the Fermi level it is lowest (0.33) at −1.10 eV.", "The rest of the states lies in shells that aren't named, such as most elements' outer s, or in no orbital, as between the atoms. At the Fermi level it is so large that the named shells are a poor description. Most metals' empty p shells aren't projected on, so their neighbours' counts and shares take in part of that weight."]}, "run_times": {"this_property": ["Our DFT code, r²SCAN single point with density of states, 2 runs (4 atoms, 10×10×10 k-mesh, 18×18×18 k-mesh for the density of states): 13 to 14 s each on 16 vCPUs (AMD EPYC).", "Of these, the runs added for the analysis of the shells (methods run: r²SCAN) used 3.7 vCPU-minutes.", "Of these, the runs added for the analysis of the Fermi level (methods run: r²SCAN) used 3.5 vCPU-minutes.", "A calculation may also rest on runs that weren't added for it."]}}